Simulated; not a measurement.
{"formula": "W2Rh3Ir3", "space_group": "P-6m2", "property": "optical response and colour of a metal", "method": {"name": "r²SCAN", "program": "dft", "known_error": "In our tests on 21 metals, its reflectance near 633 nm missed the measured one by 4 percentage points in the median, but by 19 to 28 in copper, TiN and AuAl₂, and in an earlier test by 38 in VN."}, "notes": ["The spectrum is that of independent particles, without local fields or spin–orbit coupling. The free electrons' damping isn't calculated, but taken as 0.1 eV. The transitions between bands are smeared by 0.1 eV, and their lifetimes, which would smooth peaks and dips, are left out.", "A reflectance is a flat surface's at normal incidence, and the colour is that of its mirror reflection in daylight. They and ε are means over polarisations. The film is free-standing and has that mean ε, and the sunlight is AM1.5G. The sphere is far smaller than the wavelength, and a value for a range is a mean over photon energy.", "The lowest plasmon is taken as the first energy at which ε₁ rises through zero with an ε₂ under 2, or under 5 if that zero is sharp."], "structure": {"cell": {"a": 5.486, "c": 4.371}, "sites": [["W", "1a", 0, 0, 0], ["W", "1d", "1/3", "2/3", 0.5], ["Rh", "3j", 0.4997, 0.5003, 0], ["Ir", "3k", 0.8325, 0.1675, 0.5]], "relaxed_in": "r²SCAN", "starting_structure": "a calculated one from the Open Quantum Materials Database"}, "values": {"unscreened_plasma_energy_of_free_electrons_eV": 4.41, "least_unscreened_plasma_energy_over_polarisations_eV": 4.2, "polarisation_of_plasmon_and_onset": "along c", "lowest_plasmon_eV": null, "interband_onset_eV": null, "reflectance_percent": {"450 nm": 63, "550 nm": 62, "633 nm": 59, "650 nm": 58}, "permittivity_at_633_nm": {"ε1": 20, "ε2": 36}, "interband_ε2": {"0.5 eV": 69, "0.75 eV": 44, "1 eV": 36, "1.25 eV": 32, "1.5 eV": 32, "2 eV": 37, "3 eV": 39, "5 eV": 12}, "colour_CIELAB": {"L*": 82, "a*": -1, "b*": -2, "C*": 2}, "sunlight_absorbed_by_an_opaque_piece_percent": 38, "daylight_through_a_10_nm_film_percent": 9, "width_of_hyperbolic_range_eV": 0.0, "absorption_of_a_small_sphere_in_water_um2_per_um3": {"400 to 700 nm": 5.8, "700 to 1350 nm": 3.1}, "mean_interband_ε2_from_800_to_2500_nm": 39}, "ground_state": {"method": "r²SCAN", "program": "dft", "energy_above_hull_meV_per_atom": 0, "magnetic_order": "none"}, "notes_on_the_results": {"notes": ["The free electrons' plasma energy is 4.41 eV (4.2 across c and 4.8 along c). The plasmon is given for light polarised along c, where the crystal conducts best. That polarisation's ε₁ first rises through zero at 0.97 eV, but with an ε₂ of 25 that is too damped to count as a plasmon. That polarisation has no plasmon up to 24 eV.", "Up to 8 eV, the mean ε₂ of the transitions between bands has a local peak of 43 at 2.3 eV. For light polarised along c, the ε₂ of the transitions between bands is already over 1 at 0.3 eV, the lowest energy that is looked at, so no onset is given.", "At 633 nm, depending on the polarisation, it reflects 58% across c and 60% along c, a contrast of 3 points by the unrounded values.", "The absorption of a small sphere of it in water has no strong, clear peak between 0.5 and 5 eV, but rises to 35 μm² per μm³ by 5 eV. The sphere's plasmon needs ε₁ near −3.5 and a small ε₂.", "From 2.51 eV to 3.17 eV, ε₁ is negative for one polarisation and positive for another, and that is the widest of several such stretches. But to count as hyperbolic it has to be larger in size than ε₂ in both, and no such range is 0.05 eV wide. Within that stretch it comes nearest at 2.94 eV, where ε is 6.5 + 39i across c and −6.1 + 37i along c."]}, "run_times": {"this_property": ["r²SCAN single point with independent-particle optics (8 atoms, 640 k-points, 143 bands, k·p interpolation between the k-points): 72 s on 4 vCPUs (AMD EPYC)."]}}